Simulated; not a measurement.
{"series": "surface segregation, as the face changes (dopant: O; its sublattice: anion sites; crystal: InN; cover: none)", "what_changes": "the face", "about": "These values are gathered from the members' own records, and the series may have further members that aren't given here. A pair of members is compared in the methods that have both. The methods disagree on it if two put it in opposite orders, each by more than any stated margin, and it's otherwise too close to tell if one is within that margin. Signs are counted likewise. A percentage is null where the mean size is within the margin. Agreement between methods doesn't show that they're right.", "quantities": [{"quantity": "the segregation energy from a deep layer to the lowest site in the outermost layer of the atoms that it replaces, with any cover left in place, in eV", "methods_and_checks": ["Plane-wave PAW DFT on slabs in the DFT code, with no zero-point terms. The structures were relaxed with r²SCAN+rVV10, and any other method is a single point on those. This sort of step missed our check against measurements. Against 6 measured segregation enthalpies on Si(001) and Ge(001), r²SCAN+rVV10 was off by 0.29 eV on average (53% of their mean size), and too low in 4. On the same structures the error was 0.30 eV (53%) in HSE06-D3(BJ), 0.26 eV (47%) in rev-vdW-DF2, 0.28 eV (51%) in RPBE. Of 9 differences over 0.3 eV between those cases, r²SCAN+rVV10 had the right sign in 8, and was off by 0.39 eV (72%) on average. The references are all one laboratory's, from growth that may not have reached equilibrium, and no compound was checked. RPBE has no dispersion term, so can put a state that dispersion binds, as it does a large adsorbed molecule, far too high. The methods' agreement is therefore also counted without it. "], "members": [{"member": "(0001)-2×2 with metal adatoms", "note": "Its own record lists a doubt.", "r²SCAN+rVV10": -0.83, "HSE06-D3(BJ)": -0.97, "rev-vdW-DF2": -0.7, "RPBE": -0.63}, {"member": "(10-10)", "note": "On a finer k-mesh, r²SCAN+rVV10 gives -0.67 eV. The program warned of one of its states in HSE06-D3(BJ).", "r²SCAN+rVV10": -0.82, "HSE06-D3(BJ)": -0.88, "rev-vdW-DF2": -0.69, "RPBE": -0.66}], "agreement": {"margin": 0.03, "all methods but RPBE": {"on_each_member's_sign": {"agree": 2, "disagree": 0}, "on_each_pair's_order": {"agree": 0, "disagree": 0, "too_close_to_tell": 1}}, "all methods": {"on_each_member's_sign": {"agree": 2, "disagree": 0}, "on_each_pair's_order": {"agree": 0, "disagree": 0, "too_close_to_tell": 1}}, "HSE06-D3(BJ) against r²SCAN+rVV10": {"on_each_member's_sign": {"agree": 2, "disagree": 0}, "on_each_pair's_order": {"agree": 0, "disagree": 0, "too_close_to_tell": 1}, "mean_difference": -0.1, "mean_absolute_difference_as_percent_of_the_mean_size": 12.1, "mean_absolute_difference_in_changes_between_members_as_percent_of_their_mean_size": null}, "rev-vdW-DF2 against r²SCAN+rVV10": {"on_each_member's_sign": {"agree": 2, "disagree": 0}, "on_each_pair's_order": {"agree": 0, "disagree": 0, "too_close_to_tell": 1}, "mean_difference": 0.13, "mean_absolute_difference_as_percent_of_the_mean_size": 15.8, "mean_absolute_difference_in_changes_between_members_as_percent_of_their_mean_size": null}, "RPBE against r²SCAN+rVV10": {"on_each_member's_sign": {"agree": 2, "disagree": 0}, "on_each_pair's_order": {"agree": 0, "disagree": 0, "too_close_to_tell": 1}, "mean_difference": 0.18, "mean_absolute_difference_as_percent_of_the_mean_size": 21.8, "mean_absolute_difference_in_changes_between_members_as_percent_of_their_mean_size": null}}}, {"quantity": "the segregation energy from a deep layer to the lowest site in the second outermost layer of the atoms that it replaces, with any cover left in place, in eV", "methods_and_checks": ["Plane-wave PAW DFT on slabs in the DFT code, with no zero-point terms. The structures were relaxed with r²SCAN+rVV10, and any other method is a single point on those. This sort of step missed our check against measurements. Against 6 measured segregation enthalpies on Si(001) and Ge(001), r²SCAN+rVV10 was off by 0.29 eV on average (53% of their mean size), and too low in 4. On the same structures the error was 0.30 eV (53%) in HSE06-D3(BJ), 0.26 eV (47%) in rev-vdW-DF2, 0.28 eV (51%) in RPBE. Of 9 differences over 0.3 eV between those cases, r²SCAN+rVV10 had the right sign in 8, and was off by 0.39 eV (72%) on average. The references are all one laboratory's, from growth that may not have reached equilibrium, and no compound was checked. RPBE has no dispersion term, so can put a state that dispersion binds, as it does a large adsorbed molecule, far too high. The methods' agreement is therefore also counted without it. "], "members": [{"member": "(0001)-2×2 with metal adatoms", "note": "Its own record lists a doubt.", "r²SCAN+rVV10": -0.14, "HSE06-D3(BJ)": -0.19, "rev-vdW-DF2": -0.1, "RPBE": -0.07}, {"member": "(10-10)", "note": "On a finer k-mesh, r²SCAN+rVV10 gives 0.16 eV. The program warned of one of its states in HSE06-D3(BJ).", "r²SCAN+rVV10": 0.13, "HSE06-D3(BJ)": 0.15, "rev-vdW-DF2": 0.11, "RPBE": 0.14}], "agreement": {"margin": 0.03, "all methods but RPBE": {"on_each_member's_sign": {"agree": 2, "disagree": 0}, "on_each_pair's_order": {"agree": 1, "disagree": 0}}, "all methods": {"on_each_member's_sign": {"agree": 2, "disagree": 0}, "on_each_pair's_order": {"agree": 1, "disagree": 0}}, "HSE06-D3(BJ) against r²SCAN+rVV10": {"on_each_member's_sign": {"agree": 2, "disagree": 0}, "on_each_pair's_order": {"agree": 1, "disagree": 0}, "mean_difference": -0.015, "mean_absolute_difference_as_percent_of_the_mean_size": 25.9, "mean_absolute_difference_in_changes_between_members_as_percent_of_their_mean_size": 25.9}, "rev-vdW-DF2 against r²SCAN+rVV10": {"on_each_member's_sign": {"agree": 2, "disagree": 0}, "on_each_pair's_order": {"agree": 1, "disagree": 0}, "mean_difference": 0.01, "mean_absolute_difference_as_percent_of_the_mean_size": 22.2, "mean_absolute_difference_in_changes_between_members_as_percent_of_their_mean_size": 22.2}, "RPBE against r²SCAN+rVV10": {"on_each_member's_sign": {"agree": 2, "disagree": 0}, "on_each_pair's_order": {"agree": 1, "disagree": 0}, "mean_difference": 0.04, "mean_absolute_difference_as_percent_of_the_mean_size": 29.6, "mean_absolute_difference_in_changes_between_members_as_percent_of_their_mean_size": 22.2}}}]}